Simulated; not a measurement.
{"molecule": "MoHCl4", "what": "The cross section and rate for the ionisation of tetrachlorohydridomolybdenum by electrons, with its polarisability, in the gas", "formula": "HCl4Mo", "about": "Each species is calculated as one molecule in vacuum, in its lowest form found. Molecules are chosen to fill series, and some have never been made.", "series": ["The ions of MHCl4, in the gas", "The ions of MoCl4X, in the gas", "The ions of MoHₙCl4, in the gas", "The ions of MoH₅₋ₙClₙ, in the gas", "The ions of MoHClₙ, in the gas"], "method": {"structure": "The lowest form found of the neutral, a doublet, from starts that the learned potential OrbMol-v2 proposed. It was relaxed in ωB97X-D3(BJ), in PySCF.", "cross_section": "The binary-encounter-Bethe (BEB) model of Kim and Rudd (Phys. Rev. A 50, 3954), a formula with no fitted constant, on the binding and kinetic energies of Hartree–Fock orbitals from PySCF 2.15.1. Those are in def2-TZVP. The level with the largest share (85%) of the orbital that ωB97X-D3(BJ)'s ion lacks is moved to ωB97M-V's vertical ionisation energy, as is any that lies above that, and the others keep Hartree–Fock's energies, which are often too deep. The rates depend strongly on those levels, so they're rougher than the peak. It's the total over all the ions that a collision gives, but leaves out excitation followed by autoionisation. Orbitals of like energies are listed together. Atoms beyond Ne have that basis uncontracted, and SBKJC core potentials, after Huo and Kim (Chem. Phys. Lett. 319, 576). Ionisation from those cores is left out.", "on_G₀W₀'s_levels": "The same sum, on ωB97X-D3(BJ)'s orbitals in that basis, with their binding energies from PySCF's G₀W₀ (density-fitted, by analytic continuation), and with no level moved. Each estimates a band of the photoelectron spectrum, without spin–orbit coupling, though beyond about 20 eV a real band often breaks up into satellites. Levels that DFT puts deeper than 40 eV only keep DFT's energies, and are marked so. A level's make-up is Löwdin's, in the free atoms' orbitals. Each spin has levels of its own, which only roughly stand for the ion's multiplets.", "dipole_and_polarisability": "ωB97M-V without its VV10 term, in PySCF, with all electrons in x2c-TZVPPall and diffuse functions. The polarisability is the electronic part alone, from the dipole in small static fields."}, "checks_against_measurements": ["On 1 measured peak cross section of a transition metal's compound, BEB on Hartree–Fock's levels is off by 0.30 Å² (2.0%), but that is too few to judge. BEB on G₀W₀'s levels is off by 9.7%.", "The rates, and the cross sections away from the peak, aren't checked.", "On 23 measured first photoelectron bands of transition metals' compounds (mostly closed shells), G₀W₀ is off by a mean of 0.25 eV (2.6%) and at most 0.7 eV, which passes the limit of 5% that was set beforehand. Their deeper levels aren't checked.", "On 16 measured polarisabilities (of hydrides, halides, three metallocenes and OsO4), ωB97M-V is off by a mean of 0.31 Å³ (3.6%), which passes the limit of 6% that was set beforehand, as do its trends. It had no case like this one, so this counts as unchecked."], "vertical_ionisation_energy_eV": {"ωB97M-V": 9.04, "PBE0-D3(BJ)": 8.83, "r²SCAN-D4": 8.53, "B2GP-PLYP-D3(BJ)": 8.51, "CCSD(T)": 8.73}, "Hartree–Fock_orbitals_[binding_eV,kinetic_eV,electrons]": [[11.5, 43.3, 1, "moved to the ionisation energy"], [11.7, 31.1, 1], [12.0, 27.4, 1], [12.5, 24.8, 1], [12.8, 24.8, 4], [13.0, 24.3, 1], [13.9, 22.2, 3], [14.1, 26.0, 2], [14.2, 22.1, 1], [14.7, 23.3, 3], [15.4, 28.8, 2], [15.5, 25.1, 2], [15.7, 29.8, 2], [16.8, 34.7, 1], [17.0, 23.9, 1], [17.3, 39.9, 1], [29.7, 16.1, 4], [30.3, 15.9, 4], [53.8, 50.3, 3], [56.4, 50.2, 3], [85.6, 33.3, 1], [87.7, 33.0, 1]], "BEB_cross_section_Å²": {"10 eV": 0.0664, "12 eV": 0.221, "15 eV": 1.46, "20 eV": 5.44, "30 eV": 10.8, "50 eV": 15.2, "70 eV": 16.1, "100 eV": 15.6, "200 eV": 12.3, "500 eV": 7.18, "1000 eV": 4.33}, "its_peak": {"eV": 74, "Å²": 16.1}, "BEB_rate_coefficient_for_Maxwellian_electrons_m³_per_s": {"kT = 2 eV": {"value": 2.4e-16, "with_the_methods'_highest_and_lowest_ionisation_energies": [2.4e-16, 2.8e-16]}, "kT = 3 eV": {"value": 2.4e-15, "with_the_methods'_highest_and_lowest_ionisation_energies": [2.4e-15, 2.6e-15]}, "kT = 5 eV": {"value": 1.8e-14, "with_the_methods'_highest_and_lowest_ionisation_energies": [1.8e-14, 1.9e-14]}, "kT = 10 eV": {"value": 1.1e-13, "with_the_methods'_highest_and_lowest_ionisation_energies": [1.1e-13, 1.1e-13]}}, "on_G₀W₀'s_levels": {"G₀W₀_levels_[binding_eV,kinetic_eV,electrons,make-up]": [[9.1, 49.5, 1, "51% Cl 3p, 48% Mo 4d"], [10.8, 29.9, 2, "78% Cl 3p"], [11.7, 25.2, 2, "99% Cl 3p"], [11.9, 24.9, 4, "99% Cl 3p"], [12.8, 22.7, 2, "97% Cl 3p"], [12.9, 25.7, 2, "96% Cl 3p"], [13.1, 22.1, 2, "90% Cl 3p"], [13.6, 25.2, 3, "73% Cl 3p, 26% Mo 4d"], [14.2, 26.1, 2, "80% Cl 3p"], [14.2, 30.1, 4, "66% Cl 3p, 29% Mo 4d"], [14.4, 31.2, 1, "64% Cl 3p, 30% Mo 4d"], [14.6, 28.1, 2, "42% Mo 4d, 30% H 1s"], [25.0, 16.2, 4, "92% Cl 3s"], [25.5, 16.0, 4, "89% Cl 3s"], [48.3, 50.1, 3, "98% Mo 4p", "DFT's"], [49.1, 50.1, 3, "98% Mo 4p", "DFT's"], [75.9, 33.3, 2, "97% Mo 4s", "DFT's"]], "BEB_cross_section_Å²": {"10 eV": 0.0585, "12 eV": 0.38, "15 eV": 2.66, "20 eV": 7.51, "30 eV": 13.6, "50 eV": 18.2, "70 eV": 18.9, "100 eV": 18.2, "200 eV": 14.1, "500 eV": 8.11, "1000 eV": 4.87}, "its_peak": {"eV": 69, "Å²": 18.9}, "BEB_rate_coefficient_for_Maxwellian_electrons_m³_per_s": {"kT = 2 eV": 3.9e-16, "kT = 3 eV": 3.6e-15, "kT = 5 eV": 2.5e-14, "kT = 10 eV": 1.4e-13}, "agreement": "Its first level, at 9.06 eV, is within 1% of ωB97M-V's vertical ionisation energy. Its peak is 18% above that on Hartree–Fock's levels, and its rate at kT = 3 eV is 50% above theirs."}, "in_ωB97M-V": {"dipole_moment_D": 0.1, "mean_polarisability_Å³": 16.2}, "atoms_in_ωB97X-D3(BJ)_Å": "Mo 0.000 0.000 0.000; H -1.170 -0.366 -1.088; Cl 0.990 -1.176 -1.658; Cl 1.203 1.849 -0.159; Cl -1.921 0.916 0.762; Cl 0.456 -1.337 1.699", "run_times": ["ωB97X-D3(BJ) relaxations of a neutral species, with its vibrations, and its single points in four functionals and with spin–orbit coupling, and its ions at that structure, its Hartree–Fock orbitals and its dipole in small fields, in PySCF (6 atoms): 1,069 s on 8 vCPUs (AMD EPYC).", "ωB97X-D3(BJ) single points of a neutral and its cation, with the neutral's Hartree–Fock orbitals and G0W0 levels, in PySCF (6 atoms): 170 s on 4 vCPUs (Intel Xeon)."]}